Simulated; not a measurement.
{"material": "amorphous SiO₂/largely crystalline HfO₂ with an oxide layer of 75% Li and 25% Al", "family": "dipole layers between amorphous silica and largely crystalline hafnia", "design": {"dopant": "Al", "codopant": "Li", "share": 75}, "added_cations_1e14_per_cm2": {"Al": 1.81, "Li": 5.44}, "method": "Learned potentials made this structure. NEP89 quenched the two films, and PET-MAD relaxed them, and then, with every mass set to 25 u, melted the middle of the stack at 5000 K, held it at 3200 K for 4.5 ps, cooled it to 1400 K in 9 ps and then to 100 K, and relaxed it. r²SCAN at 500 eV (PAW, Γ point, dipole correction) then relaxed it for up to 12 steps, towards 0.12 eV/Å. Atoms tagged 0 stayed where the potentials put them, and those tagged 2 moved as one body. The undoped stacks' and crystalline oxides' values were calculated beforehand in the DFT code, with the same PAW files. A threshold shift is the vacuum step of a blank, which is the same stack with a layer of HfO₂, less this stack's.", "check_against_measurements": "This method missed its check: for six elements, differences between mean shifts were 0.32 V off, where 0.25 was allowed and predicting no change gives 0.44. That supports a large change's direction, and not its size. The other quantities are unchecked. Measured with Al alone, in other stacks: +40 mV for each 10¹⁴/cm² (Suarez-Segovia et al., IEEE Electron Device Letters), and +0.12 V for 0.56 nm of its oxide (Zheng et al., IEEE Transactions on Electron Devices, 2022). No measured shift was compared for Li.", "limits": "There is no silicon channel, gate metal or fixed charge, and the layer was put at the interface by hand. The potentials have no explicit long-range electrostatics. PET-MAD's energies favour large dipoles more than r²SCAN's do, so it probably exaggerates differences between layers. The slab's free faces can set its gap. The melt's height is fixed by an assumed volume for each oxide, which the added thickness mostly repeats.", "note": "This is one small glass. Its step scatters from glass to glass by 0.6 to 1.2 V, depending on the layer, so only the mean of many is a prediction. A state's shares are as the DFT code divides it among the atoms, and another division would give other shares.", "zero_of_the_shifts": "The blank only adds HfO₂ to HfO₂, which should shift nothing, yet its vacuum step lies 0.26 ± 0.05 V from that of the stack with no layer, for an unknown cause. So the zero of these shifts is unsure by about that much, and those from the blank were mostly more negative than the measured ones.", "threshold_shift_of_all_cells_V": {"mean": -0.633, "standard_error": 0.081, "cells": 126, "mean_from_the_stack_with_no_layer": -0.372}, "r2SCAN": {"vacuum_step_hafnia_less_silica_eV": -1.414, "slab_gap_eV": 4.273, "highest_filled_state_shares": {"O": 0.96, "Si": 0.03, "Hf": 0.01, "Al": 0.01, "Li": 0.01}, "lowest_empty_state_shares": {"O": 0.4, "Si": 0.0, "Hf": 0.59, "Al": 0.0, "Li": 0.0}, "threshold_shift_V": 0.243, "largest_force_left_eV_per_angstrom": 0.101, "dopants": {"Al": {"effective_coordination_number": 3.97, "oxygen_bond_angstrom": 1.784, "share_of_its_oxygens_on_Si": 0.75, "share_of_its_oxygens_on_Hf": 0.38}, "Li": {"effective_coordination_number": 3.07, "oxygen_bond_angstrom": 1.956, "share_of_its_oxygens_on_Si": 0.38, "share_of_its_oxygens_on_Hf": 0.75}}, "Si_O_Si_bridges": 40, "oxygens_on_one_Si": 16, "O_O_bonds": 0}, "structure_from_the_learned_potentials": {"cell_angstrom": [10.5, 10.5, 28.0], "elements": "O O O O O Si Si O O O O O O O Si O O Si O O O Si Si Si Si O O Si O O O Si O Si O O O O O O O Si O O O Si O Si O O Si Si O O Si O Si O O Si Si O O O Si O Si O O Si O Si Hf Hf Hf Hf Hf O O O O Hf O O Hf O Hf Hf Hf O O O O Hf O Hf O O O O O O O O O O O O O O O Hf Hf O Hf O Hf O O O Hf O Hf O O O O Hf O Hf O Hf Hf Hf O O O O O O O O O Hf Al Li Li O Li Li O Al Li O Li O O O", "tags": "11101111001111100001111010001011000001101101100001000001001011000110000121212121212221212211122211122221221121121221221211112211111121221221221111111111111111", "positions_angstrom": [[5.187, 7.35, 14.829], [2.134, 8.135, 10.985], [0.333, 4.425, 13.715], [6.349, 4.383, 5.936], [6.924, 8.964, 9.471], [4.213, 4.986, 12.715], [1.734, 4.792, 14.375], [4.95, 6.064, 11.736], [3.03, 7.819, 6.288], [0.044, 4.913, 8.666], [0.033, 0.374, 10.06], [8.035, 2.925, 12.389], [7.808, 10.03, 11.918], [7.251, 4.952, 11.306], [3.929, 8.348, 14.951], [4.617, 9.996, 6.456], [5.6, 1.878, 5.942], [1.66, 4.864, 8.722], [2.139, 3.711, 7.69], [2.82, 5.451, 13.326], [7.273, 7.526, 11.611], [7.675, 3.45, 10.905], [2.47, 8.998, 9.648], [7.954, 4.515, 6.2], [6.396, 6.299, 11.028], [3.749, 8.804, 8.637], [10.024, 2.492, 7.622], [2.183, 3.877, 6.069], [6.437, 2.717, 10.196], [4.959, 3.397, 8.015], [0.197, 8.236, 13.739], [1.338, 0.591, 11.026], [3.728, 3.622, 5.639], [8.817, 10.15, 6.336], [9.662, 0.844, 5.604], [1.021, 2.878, 5.474], [1.15, 9.013, 8.634], [2.252, 4.462, 10.161], [6.297, 6.441, 9.421], [2.187, 6.271, 8.127], [1.578, 2.23, 11.277], [2.887, 3.11, 10.816], [5.723, 0.973, 8.414], [9.343, 8.596, 10.151], [2.608, 0.032, 10.183], [6.803, 7.678, 8.487], [1.872, 5.429, 5.661], [10.202, 9.527, 9.118], [5.679, 7.827, 7.318], [3.54, 8.093, 16.681], [5.149, 3.364, 6.387], [10.038, 2.383, 5.994], [9.385, 9.998, 7.837], [8.171, 4.303, 7.815], [5.798, 0.552, 6.832], [3.841, 2.218, 9.894], [9.48, 3.697, 8.563], [8.848, 3.365, 5.454], [1.253, 10.36, 12.439], [4.233, 8.568, 7.123], [7.859, 8.884, 10.837], [9.05, 3.285, 10.064], [7.244, 10.468, 6.453], [8.555, 5.945, 5.683], [9.135, 7.288, 6.403], [3.896, 3.579, 11.976], [5.257, 2.312, 9.161], [8.223, 7.359, 7.762], [0.26, 7.228, 6.58], [1.817, 6.752, 6.616], [8.934, 8.699, 5.601], [10.492, 9.161, 15.031], [1.092, 1.274, 22.11], [5.414, 4.644, 18.436], [3.687, 3.024, 21.025], [10.269, 8.298, 18.43], [8.935, 6.524, 21.002], [4.06, 3.054, 18.779], [2.57, 4.772, 20.73], [4.192, 4.879, 16.722], [7.815, 4.775, 20.717], [2.894, 3.023, 16.93], [5.057, 3.028, 22.499], [7.5, 10.018, 22.535], [6.352, 1.272, 22.121], [6.86, 1.386, 16.83], [3.688, 6.526, 21.022], [5.689, 0.725, 15.282], [8.933, 10.024, 21.001], [2.244, 3.021, 22.546], [2.914, 8.182, 13.768], [6.351, 2.043, 14.029], [9.423, 10.37, 14.825], [6.352, 4.774, 22.119], [10.302, 3.023, 22.477], [1.096, 4.771, 22.112], [1.313, 9.524, 18.33], [4.295, 1.391, 16.793], [2.392, 3.443, 15.07], [5.097, 1.28, 20.54], [5.097, 8.274, 20.538], [7.501, 6.524, 22.533], [2.242, 6.524, 22.539], [3.978, 10.048, 18.782], [7.816, 8.273, 20.714], [10.344, 1.277, 20.52], [1.66, 1.517, 17.246], [9.331, 3.212, 18.962], [10.345, 8.278, 20.522], [6.611, 2.919, 18.872], [1.742, 4.361, 17.849], [6.353, 8.271, 22.117], [2.616, 6.217, 17.222], [7.5, 3.025, 22.535], [1.096, 8.275, 22.11], [3.97, 6.466, 18.902], [3.685, 10.027, 21.022], [5.056, 10.027, 22.494], [1.363, 9.84, 15.569], [2.241, 10.024, 22.543], [2.596, 10.252, 17.082], [9.124, 6.545, 18.896], [5.5, 1.213, 18.476], [9.708, 8.524, 16.418], [10.303, 6.525, 22.476], [5.056, 6.525, 22.498], [6.971, 9.788, 15.219], [5.151, 8.229, 18.369], [6.119, 6.684, 17.489], [6.055, 5.702, 15.553], [1.645, 5.948, 15.535], [10.349, 4.967, 18.405], [8.933, 3.024, 21.002], [8.171, 2.992, 17.382], [2.569, 1.276, 20.727], [10.344, 4.772, 20.524], [9.359, 1.411, 16.923], [2.571, 8.277, 20.729], [5.095, 4.778, 20.539], [7.635, 4.994, 14.52], [10.3, 10.03, 22.476], [7.816, 1.273, 20.724], [6.605, 4.222, 16.82], [8.304, 10.224, 16.745], [6.91, 3.666, 13.617], [9.487, 5.038, 14.897], [8.132, 9.349, 13.671], [6.397, 9.765, 18.018], [7.661, 1.114, 12.725], [10.492, 3.34, 12.294], [5.311, 4.566, 13.858], [1.634, 8.635, 12.664], [0.291, 1.222, 15.673], [4.129, 9.95, 15.181], [0.08, 1.133, 18.567], [9.002, 9.866, 18.74], [1.077, 6.726, 18.306], [9.408, 4.462, 16.737]]}, "structure_after_r2SCAN": {"cell_angstrom": [10.5, 10.5, 28.0], "elements": "O O O O O Si Si O O O O O O O Si O O Si O O O Si Si Si Si O O Si O O O Si O Si O O O O O O O Si O O O Si O Si O O Si Si O O Si O Si O O Si Si O O O Si O Si O O Si O Si Hf Hf Hf Hf Hf O O O O Hf O O Hf O Hf Hf Hf O O O O Hf O Hf O O O O O O O O O O O O O O O Hf Hf O Hf O Hf O O O Hf O Hf O O O O Hf O Hf O Hf Hf Hf O O O O O O O O O Hf Al Li Li O Li Li O Al Li O Li O O O", "tags": "11101111001111100001111010001011000001101101100001000001001011000110000121212121212221212211122211122221221121121221221211112211111121221221221111111111111111", "positions_angstrom": [[5.389, 7.243, 14.711], [2.205, 8.071, 10.937], [0.478, 4.33, 13.661], [6.349, 4.383, 5.936], [6.921, 8.953, 9.48], [4.306, 4.901, 12.677], [1.87, 4.696, 14.333], [5.003, 5.983, 11.683], [3.03, 7.819, 6.288], [0.044, 4.913, 8.666], [0.034, 0.339, 10.104], [8.124, 2.863, 12.334], [7.862, 9.961, 11.905], [7.313, 4.901, 11.249], [4.129, 8.234, 14.853], [4.617, 9.996, 6.456], [5.6, 1.878, 5.942], [1.66, 4.864, 8.722], [2.139, 3.711, 7.69], [2.938, 5.404, 13.302], [7.327, 7.459, 11.574], [7.701, 3.394, 10.871], [2.476, 8.979, 9.63], [7.954, 4.515, 6.2], [6.444, 6.242, 10.987], [3.749, 8.804, 8.637], [10.024, 2.492, 7.622], [2.183, 3.877, 6.069], [6.428, 2.664, 10.218], [4.959, 3.397, 8.015], [0.389, 8.059, 13.665], [1.36, 0.543, 11.045], [3.728, 3.622, 5.639], [8.817, 10.15, 6.336], [9.662, 0.844, 5.604], [1.021, 2.878, 5.474], [1.15, 9.013, 8.634], [2.244, 4.434, 10.163], [6.31, 6.419, 9.392], [2.187, 6.271, 8.127], [1.587, 2.186, 11.284], [2.883, 3.074, 10.803], [5.723, 0.973, 8.414], [9.357, 8.553, 10.116], [2.614, 0.01, 10.17], [6.803, 7.678, 8.487], [1.872, 5.429, 5.661], [10.202, 9.527, 9.118], [5.679, 7.827, 7.318], [3.752, 7.949, 16.568], [5.149, 3.364, 6.387], [10.038, 2.383, 5.994], [9.385, 9.998, 7.837], [8.171, 4.303, 7.815], [5.798, 0.552, 6.832], [3.817, 2.192, 9.854], [9.48, 3.697, 8.563], [8.848, 3.365, 5.454], [1.362, 10.275, 12.443], [4.233, 8.568, 7.123], [7.887, 8.826, 10.818], [9.072, 3.219, 10.036], [7.244, 10.468, 6.453], [8.555, 5.945, 5.683], [9.135, 7.288, 6.403], [3.924, 3.505, 11.949], [5.248, 2.305, 9.156], [8.223, 7.359, 7.762], [0.26, 7.228, 6.58], [1.817, 6.752, 6.616], [8.934, 8.699, 5.601], [10.686, 8.981, 14.958], [1.384, 1.122, 22.007], [5.661, 4.496, 18.342], [3.978, 2.873, 20.922], [10.522, 8.136, 18.328], [9.227, 6.372, 20.899], [4.32, 2.911, 18.671], [2.862, 4.621, 20.627], [4.433, 4.748, 16.61], [8.107, 4.623, 20.615], [3.118, 2.885, 16.819], [5.349, 2.877, 22.396], [7.791, 9.867, 22.432], [6.643, 1.121, 22.019], [7.093, 1.254, 16.737], [3.979, 6.374, 20.92], [5.894, 0.593, 15.212], [9.225, 9.872, 20.898], [2.536, 2.87, 22.444], [3.12, 8.102, 13.66], [6.48, 1.945, 13.968], [9.612, 10.185, 14.747], [6.644, 4.622, 22.016], [10.594, 2.872, 22.374], [1.388, 4.62, 22.009], [1.566, 9.36, 18.215], [4.525, 1.272, 16.699], [2.565, 3.348, 14.988], [5.388, 1.129, 20.437], [5.389, 8.123, 20.436], [7.792, 6.372, 22.43], [2.534, 6.373, 22.436], [4.222, 9.91, 18.672], [8.108, 8.122, 20.612], [10.636, 1.126, 20.418], [1.887, 1.38, 17.121], [9.599, 3.057, 18.85], [10.636, 8.126, 20.419], [6.87, 2.78, 18.784], [2.016, 4.217, 17.788], [6.645, 8.12, 22.014], [2.857, 6.086, 17.149], [7.792, 2.874, 22.432], [1.388, 8.123, 22.007], [4.245, 6.325, 18.8], [3.977, 9.876, 20.919], [5.348, 9.876, 22.391], [1.552, 9.682, 15.486], [2.533, 9.873, 22.44], [2.826, 10.114, 16.971], [9.384, 6.386, 18.794], [5.748, 1.098, 18.379], [9.92, 8.334, 16.333], [10.595, 6.374, 22.374], [5.348, 6.374, 22.396], [7.153, 9.644, 15.164], [5.399, 8.111, 18.279], [6.355, 6.594, 17.368], [6.23, 5.602, 15.49], [1.8, 5.829, 15.517], [10.613, 4.812, 18.302], [9.225, 2.873, 20.899], [8.426, 2.862, 17.279], [2.86, 1.125, 20.624], [10.636, 4.621, 20.421], [9.59, 1.269, 16.794], [2.863, 8.126, 20.626], [5.386, 4.627, 20.436], [7.79, 4.885, 14.442], [10.592, 9.878, 22.373], [8.107, 1.122, 20.621], [6.862, 4.124, 16.753], [8.53, 10.085, 16.667], [7.023, 3.57, 13.574], [9.644, 4.983, 14.817], [8.28, 9.279, 13.612], [6.648, 9.641, 17.946], [7.69, 1.057, 12.63], [10.515, 3.336, 12.217], [5.438, 4.465, 13.78], [1.785, 8.543, 12.618], [0.519, 1.047, 15.546], [4.317, 9.834, 15.113], [0.324, 0.972, 18.444], [9.27, 9.721, 18.636], [1.345, 6.575, 18.264], [9.667, 4.32, 16.634]]}, "run_times": ["melt and quench of 2 cells with the learned potential PET-MAD, 64 runs (158 atoms): 1,994 to 8,509 s each on 4 vCPUs (AMD EPYC, Intel Xeon).", "r²SCAN relaxation, 126 runs (158 atoms): 89 to 1,089 s each on 16 vCPUs (AMD EPYC, Intel Xeon).", "HSE06 single point, 4 runs (158 atoms): 384 to 628 s each on 16 vCPUs (AMD EPYC, Intel Xeon)."]}